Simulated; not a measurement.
{"material": "HfO2 with Ba on 3.12% of the cation sites and compensating vacancies on 1.56% of the O sites, as a (001) film at -2% biaxial strain", "series": ["Fluorite oxides with 1 Ba on cation sites and 1 anion vacancy, in a cell of 32 formula units, as a (001) film at -2% strain: the host changes", "HfO2 with 1 X on cation sites and 1 anion vacancy, in a cell of 32 formula units, as a (001) film at -2% strain: the element X changes", "HfO2 with 1 Ba on cation sites and 1 anion vacancy, in a cell of 32 formula units, as a (001) film: the strain changes", "HfO2 with n Ba on cation sites and n anion vacancies, in a cell of 32 formula units, as a (001) film at -2% strain: the number n changes"], "method": "Plane-wave PAW DFT in our DFT code, with static nuclei, in a neutral periodic cell of 32 formula units, Hf31BaO63. Structures were searched with the learned potential PET-MAD, which also proposed the steps, and relaxed on r²SCAN+rVV10's forces at the k-point (¼, ¼, ¼). Values in r²SCAN, PBEsol and LDA are each relaxed again in that functional, on its own lattice, and HSE06's are single points on the r²SCAN+rVV10 structures. Energies, gaps and charges are taken on four k-points that include Γ, after a search for lower electronic states, which also tries spin in the main method, and in the others if the gap is narrow. A gap is between the last filled and the first empty level there, a defect's included. The smooth cutoff is centred at 570 eV, or 510 eV in HSE06. The film is a bulk cell with no surfaces, whose plane is held at this strain from the same composition's stress-free polar phase (positive is tensile). It can stretch and shear out of that plane. The polar phase's long axis is a, its polar and spacer layers alternate along b, and its polar axis is c. Space groups are those of the pure oxides. The starting state was tested for a plateau by relaxing its atoms further, towards 0.001 eV/Å, and then its cell if they moved, and any fall of over 0.5 meV per formula unit was kept. The reversed states and any minimum on a route weren't tested so. The cations are in one fixed quasi-random arrangement. Coordinations are Hoppe's effective ones, with their weighted bond lengths. The dopants' and vacancies' sites aren't searched again in the reversed state, so it can differ in energy. Uniform reversal is a climbing elastic band on which the rows of anions along c are held in step, as is the ions' net shift along a and b. The atoms are otherwise free. A barrier is its top over the starting state. That top wasn't tested for a second unstable direction, so a lower way may lie beside it. The polarisation is half the charge that a reversal moves along c, by Berry phases. Those phases, and the images' and the reversed state's energies, are at (¼, ¼, ¼). The steepest slope is the field along c at which the band's own path would run downhill throughout. Nothing is relaxed in a field, so it only estimates the intrinsic coercive field. Real films switch by nuclei and moving walls, at lower fields. The free path holds no atoms, and its barrier depends on the cell's size. It was searched with PET-MAD, on which its way between the saddles rests. The other methods have only the saddle that is highest in the main one.", "known_errors": ["The checks against measurements give mean differences, for r²SCAN+rVV10 unless another method is named. Our marks were set beforehand. A value's is in brackets, and changes between compositions or stresses have to be within 50% of their size, with 80% going the right way.", "The polarisation by the tetragonal route, against spontaneous ones inferred from Y-doped HfO2 films: 12% off on 3 values (mark 20%). This met our marks.", "That polarisation, against √3 times the remanent one of (111) HfO2 films with Ce, Y or Zr: 2.1 times as large on 5 values (mark 20%); the changes are 46% off; 2 of 2 go the right way. This missed our marks. A remanent value counts only the part of a film that is polar and switches.", "The steepest slope of a uniform reversal's energy against its polarisation, on the route where it's least, against the coercive fields along c of (111) HfO2 films with Ce, Y or Zr: 7.7 times as large on 5 values (mark 50%). This missed our marks. Films switch by nuclei and moving walls.", "Barriers have no measured values. Other dopants weren't checked, nor the effects of vacancies or strain.", "VASP's r²SCAN+rVV10 differs by 4% on 22 barriers (of 74 meV per formula unit on average).", "In undoped crystals, on 24 barriers (of 106 meV per formula unit on average), the differences from the RPA are 5% for r²SCAN+rVV10, 7% for r²SCAN, 5% for PBEsol, 9% for LDA and 12% for HSE06.", "The free path is searched twice, the second time harder, and the lower sound one is kept. ", "Our DFT code warns that the Berry phases' mesh is coarse, but 2×2×4 k-points changed 15 polarisations by 0.3% at most.", "Another quasi-random arrangement of the dopants changed 48 uniform barriers by 11% on average, and 37 meV per formula unit at most."], "doubts": ["Some of these results are doubtful; see the notes after them."], "starting_state": {"r²SCAN+rVV10": {"a_b_c_A": [5.148, 4.919, 5.138], "angles_deg": [90.1, 90.2, 90.0], "volume_per_cation_site_A3": 32.52, "by_element": {"Ba": {"coordination": 6.9, "bond_A": 2.573, "bader_charge_e": 1.52}, "Hf": {"coordination": 6.7, "bond_A": 2.113, "bader_charge_e": 2.72}, "O": {"coordination": 3.3, "bond_A": 2.113, "bader_charge_e": -1.36}}, "mean_anion_shifts_from_fluorite_A": {"tetragonal_along_a": 0.34, "polar_along_c": 0.305, "antipolar_along_c": 0.308}, "mean_stress_in_the_plane_GPa": -9.8}, "gap_eV": {"r²SCAN+rVV10": 4.58, "HSE06": 5.67}}, "uniform_reversal": {"by the tetragonal structure": {"motion": "The threefold oxygens go back through their fluorite sites, and the same layers end polar.", "barrier_meV_per_formula_unit": {"r²SCAN+rVV10": 101.9, "r²SCAN": 98.2, "PBEsol": 91.0, "LDA": 90.8, "HSE06": 92.0}, "polarisation_uC_per_cm2": {"r²SCAN+rVV10": 53.8, "r²SCAN": 52.3, "PBEsol": 54.0, "LDA": 55.5}, "steepest_slope_as_a_field_there_and_back_MV_per_cm": {"r²SCAN+rVV10": [24.6, 10.8], "r²SCAN": [23.7, 11.0], "PBEsol": [22.8, 10.6], "LDA": [23.0, 10.3]}, "reversed_state's_energy_meV_per_formula_unit": {"r²SCAN+rVV10": 63.2, "r²SCAN": 59.8, "PBEsol": 54.6, "LDA": 57.1}, "r²SCAN+rVV10": {"tetragonal_minimum": "a distorted one, in which only 37% of the Hf and Zr that could have eight bonds keep them", "anions'_mean_travel_against_the_cations_A": 0.549, "effective_charge_of_an_anion_over_that_travel_e": -2.02, "images": {"charge_switched_uC_per_cm2": [0.0, 8.3, 19.3, 33.7, 46.7, 58.0, 63.7, 68.2, 74.8, 83.0, 92.3, 100.7, 107.6], "energy_meV_per_formula_unit": [0.0, 22.4, 74.8, 101.7, 88.8, 68.7, 57.5, 65.9, 80.0, 84.0, 80.2, 70.3, 63.2], "largest_force_left_eV_per_A": 0.04}}, "top": {"r²SCAN+rVV10": {"a_b_c_A": [5.148, 4.919, 5.152], "angles_deg": [90.6, 90.5, 90.0], "volume_per_cation_site_A3": 32.61, "by_element": {"Ba": {"coordination": 7.1, "bond_A": 2.558, "bader_charge_e": 1.52}, "Hf": {"coordination": 6.4, "bond_A": 2.109, "bader_charge_e": 2.73}, "O": {"coordination": 3.2, "bond_A": 2.11, "bader_charge_e": -1.36}}, "mean_anion_shifts_from_fluorite_A": {"tetragonal_along_a": 0.271, "polar_along_c": 0.122, "antipolar_along_c": 0.094}, "mean_stress_in_the_plane_GPa": -10.9}, "gap_eV": {"r²SCAN+rVV10": 4.79, "HSE06": 5.97}}}, "with the layers changing roles": {"motion": "The spacer layers turn polar as the polar ones turn into spacers. Halfway is the Pbcn structure, or the tetragonal one where the antipolar shift vanishes.", "barrier_meV_per_formula_unit": {"r²SCAN+rVV10": 103.0, "r²SCAN": 99.3, "PBEsol": 92.1, "LDA": 92.9, "HSE06": 92.0}, "polarisation_uC_per_cm2": {"r²SCAN+rVV10": 55.7, "r²SCAN": 53.8, "PBEsol": 55.7, "LDA": 57.7}, "steepest_slope_as_a_field_there_and_back_MV_per_cm": {"r²SCAN+rVV10": [17.9, 15.3], "r²SCAN": [17.5, 15.2], "PBEsol": [16.2, 14.4], "LDA": [16.6, 14.1]}, "reversed_state's_energy_meV_per_formula_unit": {"r²SCAN+rVV10": 41.0, "r²SCAN": 37.9, "PBEsol": 36.9, "LDA": 40.0}, "antipolar_shift_near_halfway_A": {"r²SCAN+rVV10": 0.03, "r²SCAN": 0.03, "PBEsol": 0.02, "LDA": 0.02}, "r²SCAN+rVV10": {"anions'_mean_travel_against_the_cations_A": 0.569, "effective_charge_of_an_anion_over_that_travel_e": -2.02, "images": {"charge_switched_uC_per_cm2": [0.0, 4.7, 9.5, 14.3, 19.6, 25.2, 31.4, 38.4, 45.3, 55.0, 65.2, 73.0, 78.9, 86.6, 92.1, 97.3, 102.1, 106.8, 111.3], "energy_meV_per_formula_unit": [0.0, 4.9, 17.4, 34.7, 53.5, 70.7, 83.6, 90.5, 91.8, 91.1, 95.7, 101.5, 102.8, 97.4, 86.2, 71.2, 56.1, 45.2, 41.0], "largest_force_left_eV_per_A": 0.08}}, "top": {"r²SCAN+rVV10": {"a_b_c_A": [5.148, 4.919, 5.147], "angles_deg": [90.5, 89.7, 90.0], "volume_per_cation_site_A3": 32.58, "by_element": {"Ba": {"coordination": 7.0, "bond_A": 2.525, "bader_charge_e": 1.52}, "Hf": {"coordination": 6.5, "bond_A": 2.111, "bader_charge_e": 2.73}, "O": {"coordination": 3.2, "bond_A": 2.113, "bader_charge_e": -1.37}}, "mean_anion_shifts_from_fluorite_A": {"tetragonal_along_a": 0.272, "polar_along_c": -0.087, "antipolar_along_c": 0.102}, "mean_stress_in_the_plane_GPa": -11.2}, "gap_eV": {"r²SCAN+rVV10": 4.62, "HSE06": 5.74}}}, "across the cation planes": {"motion": "The threefold oxygens go on through a plane of cations, by the Pbcm structure. That moves charge the opposite way to the other two routes.", "barrier_meV_per_formula_unit": {"r²SCAN+rVV10": 137.8, "r²SCAN": 147.4, "LDA": 135.6, "HSE06": 154.3}, "polarisation_uC_per_cm2": {"r²SCAN+rVV10": 63.2, "r²SCAN": 64.3, "PBEsol": 63.4, "LDA": 63.7}, "steepest_slope_as_a_field_there_and_back_MV_per_cm": {"r²SCAN+rVV10": [21.8, 20.2], "r²SCAN": [22.3, 20.8], "LDA": [23.8, 21.1]}, "reversed_state's_energy_meV_per_formula_unit": {"r²SCAN+rVV10": -0.1, "r²SCAN": -0.1, "PBEsol": -0.1, "LDA": -0.2}, "no_field": "In PBEsol the band takes another way, or is too irregular for one.", "r²SCAN+rVV10": {"anions'_mean_travel_against_the_cations_A": 0.653, "effective_charge_of_an_anion_over_that_travel_e": -2.0, "images": {"charge_switched_uC_per_cm2": [0.0, 8.2, 20.0, 34.7, 52.0, 63.3, 78.9, 94.0, 107.4, 118.5, 126.4], "energy_meV_per_formula_unit": [0.0, 12.4, 59.4, 115.7, 137.8, 131.7, 128.0, 101.2, 50.4, 11.4, -0.1], "largest_force_left_eV_per_A": 0.04}}, "top": {"r²SCAN+rVV10": {"a_b_c_A": [5.148, 4.919, 5.115], "angles_deg": [90.5, 90.2, 90.0], "volume_per_cation_site_A3": 32.38, "by_element": {"Ba": {"coordination": 7.2, "bond_A": 2.604, "bader_charge_e": 1.51}, "Hf": {"coordination": 6.3, "bond_A": 2.107, "bader_charge_e": 2.71}, "O": {"coordination": 3.1, "bond_A": 2.1, "bader_charge_e": -1.36}}, "mean_anion_shifts_from_fluorite_A": {"tetragonal_along_a": 0.377, "polar_along_c": 0.574, "antipolar_along_c": 0.58}, "mean_stress_in_the_plane_GPa": -5.7}, "gap_eV": {"r²SCAN+rVV10": 4.11, "HSE06": 5.18}}}}, "easiest_uniform_route": {"r²SCAN+rVV10": "by the tetragonal structure or with the layers changing roles (within 2 meV)", "r²SCAN": "by the tetragonal structure or with the layers changing roles (within 2 meV)", "LDA": "by the tetragonal structure", "HSE06": "by the tetragonal structure or with the layers changing roles (within 2 meV)"}, "lowest_free_path_found": {"search": "PET-MAD relaxed 14 paths, towards 3 reversed states. The one that was kept, by its r²SCAN+rVV10 top, began as the route across the cation planes, taken by single rows of oxygen. It has 7 high summits in PET-MAD, of which r²SCAN+rVV10 refined 1.", "barrier_meV_per_formula_unit": {"r²SCAN+rVV10": 30.6, "r²SCAN": 30.9, "PBEsol": 29.2, "LDA": 31.3, "HSE06": 32.2}, "PET-MAD": {"deepest_well_on_the_way_under_both_polar_states_meV_per_formula_unit": 35}, "r²SCAN+rVV10": {"barrier_eV_per_cell": 0.98, "barrier_over_the_lowest_uniform_one": 0.3, "rows_of_oxygen_at_the_top": {"under a fifth of the way": 7, "on their way": 1, "over four fifths of the way": 0}}, "top": {"r²SCAN+rVV10": {"a_b_c_A": [5.148, 4.919, 5.151], "angles_deg": [88.9, 90.1, 90.0], "volume_per_cation_site_A3": 32.6, "by_element": {"Ba": {"coordination": 6.9, "bond_A": 2.578, "bader_charge_e": 1.52}, "Hf": {"coordination": 6.6, "bond_A": 2.11, "bader_charge_e": 2.71}, "O": {"coordination": 3.3, "bond_A": 2.108, "bader_charge_e": -1.36}}, "mean_anion_shifts_from_fluorite_A": {"tetragonal_along_a": 0.339, "polar_along_c": 0.374, "antipolar_along_c": 0.382}, "mean_stress_in_the_plane_GPa": -8.9}, "gap_eV": {"r²SCAN+rVV10": 4.55, "HSE06": 5.65}}}, "changes": {"from": "HfO2 with Ba on 3.12% of the cation sites and compensating vacancies on 1.56% of the O sites, as a (001) film at 0% biaxial strain", "the barrier to uniform reversal by the tetragonal structure, in meV per formula unit": {"r²SCAN+rVV10": 23.2, "r²SCAN": 24.8, "PBEsol": 21.1, "LDA": 18.0, "HSE06": 21.5, "methods_agree_on_the_sign": "yes"}, "the barrier to uniform reversal with the layers changing roles, in meV per formula unit": "Not compared, as the two cases' bands pass by different structures halfway.", "the barrier to uniform reversal across the cation planes, in meV per formula unit": {"r²SCAN+rVV10": -22.4, "r²SCAN": -24.7, "LDA": -21.1, "HSE06": -31.6, "methods_agree_on_the_sign": "yes among these, but there is no value in PBEsol"}, "the barrier on the lowest free path found, in meV per formula unit": {"r²SCAN+rVV10": -6.0, "r²SCAN": -6.6, "PBEsol": -5.3, "LDA": -4.5, "HSE06": -6.8, "methods_agree_on_the_sign": "yes"}, "the polarisation that reverses by the tetragonal structure, in μC/cm²": {"r²SCAN+rVV10": 5.2, "r²SCAN": 5.6, "PBEsol": 5.1, "LDA": 4.9, "methods_agree_on_the_sign": "yes"}, "the polarisation that reverses across the cation planes, in μC/cm²": {"r²SCAN+rVV10": -1.7, "r²SCAN": -2.0, "PBEsol": -1.5, "LDA": -0.8, "methods_agree_on_the_sign": "yes"}}, "r²SCAN+rVV10_structure_at_the_top_by_the_tetragonal_structure": {"cell_A": [[10.296, 0.0, 0.0], [0.0, 9.837, 0.0], [-0.098, -0.099, 10.304]], "fractional_positions": {"Ba": "0.9766 0.9725 0.0034", "Hf": "0.0128 0.0131 0.5200; 0.0018 0.2478 0.2549; 0.0020 0.2558 0.7708; 0.0079 0.5106 0.0157; 0.0057 0.4982 0.5033; 0.9869 0.7528 0.2779; 0.0072 0.7385 0.7498; 0.2493 0.9924 0.2553; 0.2471 0.9999 0.7580; 0.2515 0.2372 0.0066; 0.2518 0.2488 0.5063; 0.2472 0.5049 0.2585; 0.2437 0.5008 0.7601; 0.2622 0.7401 0.0060; 0.2543 0.7524 0.5105; 0.5091 0.0028 0.0073; 0.5061 0.0000 0.5123; 0.4803 0.2448 0.2562; 0.4882 0.2493 0.7544; 0.5077 0.5016 0.0102; 0.5057 0.5016 0.5158; 0.4962 0.7436 0.2631; 0.5009 0.7449 0.7538; 0.7308 0.0162 0.2652; 0.7423 0.0248 0.7634; 0.7447 0.2541 0.0224; 0.7607 0.2449 0.5116; 0.7429 0.4904 0.2693; 0.7564 0.5065 0.7685; 0.7451 0.7450 0.0336; 0.7577 0.7458 0.5158", "O": "0.1454 0.1358 0.1523; 0.0966 0.1479 0.4018; 0.1478 0.1352 0.6434; 0.1138 0.1317 0.8851; 0.0948 0.3858 0.1452; 0.1544 0.3902 0.3946; 0.0935 0.3860 0.6431; 0.1569 0.3784 0.8935; 0.1526 0.6286 0.1306; 0.1069 0.6353 0.3889; 0.1478 0.6321 0.6351; 0.1086 0.6240 0.8831; 0.1013 0.8755 0.1851; 0.1673 0.9056 0.4210; 0.1027 0.8857 0.6553; 0.1674 0.8672 0.8896; 0.3892 0.1149 0.1260; 0.3480 0.1280 0.3758; 0.3926 0.1231 0.6254; 0.3588 0.1158 0.8797; 0.3396 0.3612 0.1544; 0.4053 0.3693 0.4046; 0.3423 0.3653 0.6531; 0.4106 0.3577 0.9093; 0.3991 0.6124 0.1464; 0.3561 0.6234 0.3936; 0.3940 0.6169 0.6444; 0.3612 0.6095 0.8928; 0.3499 0.8652 0.1348; 0.4075 0.8771 0.3834; 0.3592 0.8711 0.6366; 0.4220 0.8651 0.8899; 0.6290 0.1331 0.1341; 0.5986 0.1349 0.3843; 0.6389 0.1437 0.6327; 0.6017 0.1405 0.8843; 0.5946 0.3798 0.1548; 0.6551 0.3879 0.4126; 0.5905 0.4006 0.6691; 0.6644 0.4050 0.9142; 0.6446 0.6245 0.1517; 0.6053 0.6385 0.4003; 0.6512 0.6405 0.6486; 0.6055 0.6525 0.9036; 0.5929 0.8810 0.1549; 0.6633 0.8928 0.4182; 0.6023 0.8963 0.6656; 0.7039 0.9192 0.9377; 0.8685 0.1347 0.1578; 0.8529 0.1007 0.4041; 0.8943 0.1221 0.6468; 0.8493 0.1572 0.8839; 0.8504 0.3851 0.1407; 0.9004 0.3620 0.3941; 0.8418 0.3715 0.6466; 0.9091 0.4041 0.8816; 0.9011 0.6378 0.1288; 0.8513 0.6164 0.3835; 0.8987 0.6207 0.6294; 0.8590 0.6644 0.8852; 0.8330 0.8603 0.1963; 0.9224 0.8440 0.4537; 0.8563 0.8689 0.7202"}}, "notes_on_the_results": {"doubts": ["In PBEsol the band across the cation planes settled on another way than in r²SCAN+rVV10, so its top (136.3 meV per formula unit) isn't counted as this route's barrier.", "In PET-MAD the free path passes through a structure 35 meV per formula unit below both polar states. The barrier that is given counts from the start, and the climb out of that structure is larger."]}, "run_times": ["tighter r²SCAN+rVV10 relaxations of the phases in our DFT code, 7 runs (95 atoms): 55 to 181 s each on 8 vCPUs (AMD EPYC, Intel Xeon).", "one route's r²SCAN+rVV10 relaxations and elastic bands in our DFT code, with starts and steps from PET-MAD, 4 runs (95 atoms): 626 to 1,994 s each on 8 vCPUs (Intel Xeon).", "a search for paths with PET-MAD, and its r²SCAN+rVV10 saddles in our DFT code, 2 runs (95 atoms): 1,010 to 1,335 s each on 16 vCPUs (Intel Xeon).", "r²SCAN+rVV10 single points in our DFT code, with a search for lower electronic states and Bader charges (95 atoms): 2,034 s on 8 vCPUs (Intel Xeon).", "the phases, bands and saddle relaxed again in r²SCAN, in our DFT code, with steps from PET-MAD (95 atoms): 2,577 s on 8 vCPUs (Intel Xeon).", "tighter r²SCAN relaxations of the phases in our DFT code (95 atoms): 436 s on 8 vCPUs (Intel Xeon).", "r²SCAN single points in our DFT code, with a search for lower electronic states (95 atoms): 1,538 s on 8 vCPUs (Intel Xeon).", "the phases, bands and saddle relaxed again in PBEsol, in our DFT code, with steps from PET-MAD (95 atoms): 6,483 s on 8 vCPUs (Intel Xeon).", "tighter PBEsol relaxations of the phases in our DFT code (95 atoms): 903 s on 8 vCPUs (Intel Xeon).", "PBEsol single points in our DFT code, with a search for lower electronic states (95 atoms): 386 s on 8 vCPUs (Intel Xeon).", "the phases, bands and saddle relaxed again in LDA, in our DFT code, with steps from PET-MAD (95 atoms): 2,035 s on 8 vCPUs (AMD EPYC).", "tighter LDA relaxations of the phases in our DFT code (95 atoms): 318 s on 8 vCPUs (AMD EPYC).", "LDA single points in our DFT code, with a search for lower electronic states (95 atoms): 204 s on 8 vCPUs (Intel Xeon).", "HSE06 single points in our DFT code, with a search for lower electronic states (95 atoms): 3,384 s on 16 vCPUs (AMD EPYC).", "r²SCAN+rVV10 single points in our DFT code, with a search for lower electronic states and Berry phases (95 atoms): 2,435 s on 8 vCPUs (Intel Xeon).", "r²SCAN single points in our DFT code, with a search for lower electronic states and Berry phases (95 atoms): 2,153 s on 8 vCPUs (AMD EPYC).", "PBEsol single points in our DFT code, with a search for lower electronic states and Berry phases (95 atoms): 1,060 s on 8 vCPUs (Intel Xeon).", "LDA single points in our DFT code, with a search for lower electronic states and Berry phases (95 atoms): 551 s on 8 vCPUs (AMD EPYC)."]}